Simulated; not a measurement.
{"formula": "Hf2RuZn", "space_group": "P4/mmm", "property": "relaxed structure and formation energy", "method": {"name": "r²SCAN", "program": "dft", "known_error": "On alloys and other crystals with few anions or none in our tests, it missed measured formation enthalpies by 0.05 eV per atom and volumes by 1.5% on average. Its competing phases and elements may have used any of our builds. Put on one zero, their energies agreed within 0.13 meV per atom in nine of ten, but about one magnetic run in fifty ended in another state."}, "notes": ["A learned potential took the relaxation's first steps, and DFT finished it. No distortion of lower symmetry was looked for, except any that an order of spins or orbitals brings, so the crystal may be unstable against one.", "The values with spin–orbit coupling rest on a further run, with no atom moved. All the others leave it out.", "The hull is built from a list of measured and predicted phases of these elements, in the same method. Most of those were relaxed by a learned potential and then loosely by DFT, which in a few left the potential's cell as it was.", "In our tests the cohesive energies of 22 transition metals missed by 0.4 eV per atom on average, and a compound carries its elements' errors in proportion.", "The states at the Fermi level are averaged over about 0.1 eV.", "The formation energy is relative to hcp Hf, hcp Ru and hcp Zn."], "values": {"formation_energy_eV_per_atom": -0.521, "energy_above_hull_meV_per_atom": 34, "cohesive_energy_eV_per_atom": 5.64, "band_gap_eV": 0.0, "states_at_fermi_level_per_eV_per_atom": 0.25, "unenhanced_sommerfeld_coefficient_mJ_per_K2_per_mol_of_atoms": 0.59, "density_g_per_cm3": 12.55, "volume_Å3_per_atom": 17.31, "magnetic_order": "none", "formation_energy_with_spin_orbit_eV_per_atom": -0.526, "band_gap_with_spin_orbit_eV": 0.0, "states_at_fermi_level_with_spin_orbit_per_eV_per_atom": 0.27, "dimensions_of_bonding": 3, "is_polar": false, "nearest_neighbours_Å": {"Hf–Ru": 2.8, "Hf–Zn": 2.85}, "neighbours": {"Hf": "4 Ru at 2.80 Å, 4 Zn at 2.85 Å and 6 Hf (5 at 3.23 and 1 at 3.40 Å)", "Ru": "8 Hf at 2.80 Å, 4 Ru at 3.23 Å and 2 Zn at 3.31 Å", "Zn": "8 Hf at 2.85 Å, 4 Zn at 3.23 Å and 2 Ru at 3.31 Å"}, "lowest_mixture_of_other_formulas": [{"formula": "HfRu", "space_group": "Pm-3m", "share_of_atoms": 0.5, "formation_energy_eV_per_atom": -0.864, "structure_is_from": "the Materials Project"}, {"formula": "Hf6Zn7", "space_group": "R-3m", "share_of_atoms": 0.406, "formation_energy_eV_per_atom": -0.256, "structure_is_from": "OQMD"}, {"formula": "Hf2Zn", "space_group": "I4/mmm", "share_of_atoms": 0.094, "formation_energy_eV_per_atom": -0.202, "structure_is_from": "the Materials Project"}], "energy_above_that_mixture_meV_per_atom": 34}, "structure": {"cell": {"a": 3.232, "c": 6.628}, "sites": [["Hf", "2g", 0, 0, 0.2437], ["Ru", "1c", 0.5, 0.5, 0], ["Zn", "1d", 0.5, 0.5, 0.5]], "relaxed_in": "r²SCAN", "before_relaxation": {"source": "a calculated one from the Alexandria database", "space_group": "P4/mmm", "cell": {"a": 3.255, "c": 6.649}, "sites": [["Hf", "2g", 0, 0, 0.2424], ["Ru", "1c", 0.5, 0.5, 0], ["Zn", "1d", 0.5, 0.5, 0.5]]}}, "notes_on_the_results": {"notes": ["Another structure of this formula, one built by analogy with a form of Hf₂TcZn, in space group Fm-3m, lies 91 meV per atom above the crystal.", "No lower state came from starting with parallel or opposed spins.", "Its electrons could fill whole bands, but these overlap the next by at least 0.70 eV."]}, "run_times": {"relaxation_and_ground_state": ["The learned potential PET-MAD, first guess at the structure, which DFT may not use (4 atoms): 14 s on 4 vCPUs (AMD EPYC).", "r²SCAN single point, 10 runs: from 9 s (4 atoms, 486 k-points, light settings) to 36 s (8 atoms, 256 k-points, spin-polarised, light settings) on 4 vCPUs (Intel Xeon), summing to 3.1 min.", "r²SCAN relaxation (4 atoms, 512 k-points, 5 steps): 23 s on 4 vCPUs (Intel Xeon).", "r²SCAN relaxation (4 atoms, 3,072 k-points, 5 steps): 11 s on 16 vCPUs (AMD EPYC).", "r²SCAN single point with band energies (4 atoms, 576 k-points, bands at 277 k-points): 15 s on 4 vCPUs (Intel Xeon).", "r²SCAN single point with density of states (4 atoms, 2,000 k-points): 17 s on 4 vCPUs (Intel Xeon).", "r²SCAN+SOC single point with density of states (4 atoms, 2,000 k-points): 12 s on 16 vCPUs (AMD EPYC).", "Together these used 23 vCPU-minutes."]}}